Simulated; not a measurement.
{"material": "amorphous SiO₂/largely crystalline HfO₂ with an oxide layer of 50% Gd and 50% La", "family": "dipole layers between amorphous silica and largely crystalline hafnia", "design": {"dopant": "La", "codopant": "Gd", "share": 50}, "added_cations_1e14_per_cm2": {"Gd": 3.63, "La": 3.63}, "method": "Learned potentials made this structure. NEP89 quenched the two films, and PET-MAD relaxed them, and then, with every mass set to 25 u, melted the middle of the stack at 5000 K, held it at 3200 K for 4.5 ps, cooled it to 1400 K in 9 ps and then to 100 K, and relaxed it. r²SCAN in VASP at 420 eV (PAW, Γ point, dipole correction) then relaxed it for up to 12 steps, towards 0.12 eV/Å. Atoms tagged 0 stayed where the potentials put them, and those tagged 2 moved as one body. A threshold shift is the vacuum step of a blank, which is the same stack with a layer of HfO₂, less this stack's. The learned potential is poor for open 4f shells, so it melted Y in place of Gd, and only the DFT relaxation tells the two apart. There Gd is trivalent, with its 4f electrons held in the core, so their levels are left out of the gap. Our DFT code has no PAW file of Eu, Gd or Yb with 4f in the core, so VASP calculated these cells. The undoped ones are our DFT code's.", "check_against_measurements": "This method missed its check: for six elements, differences between mean shifts were 0.32 V off, where 0.25 was allowed and predicting no change gives 0.44. That supports a large change's direction, and not its size. The other quantities are unchecked. Measured with Gd alone, in other stacks: about −0.35 V from a cap of unknown dose, though +0.11 V without the gate's silicon overlayer (Caraveo-Frescas et al., Applied Physics Letters, 2012).", "limits": "There is no silicon channel, gate metal or fixed charge, and the layer was put at the interface by hand. The potentials have no explicit long-range electrostatics. PET-MAD's energies favour large dipoles more than r²SCAN's do, so it probably exaggerates differences between layers. The slab's free faces can set its gap. The melt's height is fixed by an assumed volume for each oxide, which the added thickness mostly repeats.", "note": "This is one small glass. Its step scatters from glass to glass by 0.6 to 1.2 V, depending on the layer, so only the mean of many is a prediction. A state's shares are of its weight inside VASP's PAW spheres, and another division would give other shares.", "zero_of_the_shifts": "The blank only adds HfO₂ to HfO₂, which should shift nothing, yet its vacuum step lies 0.26 ± 0.05 V from that of the stack with no layer, for an unknown cause. So the zero of these shifts is unsure by about that much, and those from the blank were mostly more negative than the measured ones.", "threshold_shift_of_all_cells_V": {"mean": -0.617, "standard_error": 0.077, "cells": 128, "mean_from_the_stack_with_no_layer": -0.352}, "r2SCAN": {"vacuum_step_hafnia_less_silica_eV": -1.145, "slab_gap_eV": 4.409, "highest_filled_state_shares": {"Si": 0.0, "O": 0.95, "Hf": 0.03, "La": 0.01, "Gd": 0.01}, "lowest_empty_state_shares": {"Si": 0.0, "O": 0.16, "Hf": 0.82, "La": 0.02, "Gd": 0.0}, "threshold_shift_V": -0.65, "largest_force_left_eV_per_angstrom": 0.364, "dopants": {"Gd": {"effective_coordination_number": 5.49, "oxygen_bond_angstrom": 2.305, "share_of_its_oxygens_on_Si": 0.38, "share_of_its_oxygens_on_Hf": 0.71}, "La": {"effective_coordination_number": 5.12, "oxygen_bond_angstrom": 2.43, "share_of_its_oxygens_on_Si": 0.25, "share_of_its_oxygens_on_Hf": 0.7}}, "Si_O_Si_bridges": 43, "oxygens_on_one_Si": 10, "O_O_bonds": 0}, "structure_from_the_learned_potentials": {"cell_angstrom": [10.5, 10.5, 29.0], "elements": "Si O O Si O O Si O O O O O O O O O O O Si Si O Si O O O O Si Si O O Si O O Si Si O Si O Si Si O O O O Si Si O O O O O O O Si Si O O O Si Si Si O O Si O O O Si O O O Si O O O O Hf O O O O Hf O O O O Hf O O O O O O Hf O Hf O O Hf O O O O Hf Hf Hf Hf Hf O Hf Hf Hf Hf O Hf Hf Hf O Hf O O O O Hf O Hf O O O O O O O O O O Hf O O Hf O Hf O O La O O Gd O Gd O O La O O La Gd Gd O O O O O La", "tags": "00100110100011011001000010011011101100100111100001101101110010010111010111121121111211222212122221221222112121112122112211122111221212221122211211111111111111111111", "positions_angstrom": [[9.808, 4.388, 5.91], [6.827, 3.411, 7.704], [9.461, 9.356, 12.003], [0.954, 9.727, 6.358], [6.502, 7.398, 5.362], [5.021, 6.775, 9.741], [2.91, 4.461, 9.009], [2.878, 5.903, 8.266], [8.636, 7.938, 9.638], [0.759, 0.532, 5.372], [5.803, 4.938, 5.914], [9.678, 7.114, 7.366], [7.362, 6.305, 11.227], [5.844, 1.949, 9.832], [9.866, 4.404, 7.525], [3.088, 8.34, 9.157], [9.259, 1.593, 12.146], [4.779, 7.23, 7.199], [6.358, 0.833, 6.346], [9.906, 1.521, 10.662], [8.28, 4.0, 5.516], [10.03, 7.358, 5.803], [0.396, 3.266, 5.418], [7.738, 0.859, 7.245], [6.193, 4.441, 10.065], [0.888, 8.255, 5.677], [6.811, 3.658, 6.108], [9.695, 8.25, 10.864], [3.715, 1.658, 11.448], [4.859, 0.7, 7.062], [10.293, 4.132, 9.041], [0.676, 8.375, 10.178], [2.606, 7.212, 11.617], [3.263, 0.778, 7.496], [5.806, 3.322, 8.986], [3.069, 4.752, 10.591], [3.914, 7.117, 8.542], [10.159, 9.804, 7.38], [5.392, 1.52, 11.372], [6.037, 6.415, 6.557], [4.265, 3.652, 8.523], [2.676, 4.923, 13.118], [8.919, 4.468, 12.33], [1.419, 3.866, 8.917], [3.236, 5.721, 11.849], [0.844, 1.93, 6.223], [7.196, 6.24, 7.716], [6.655, 10.052, 5.365], [10.175, 5.834, 5.236], [1.048, 1.324, 10.78], [9.635, 5.383, 9.867], [2.39, 1.992, 6.786], [2.59, 9.801, 11.271], [2.576, 0.826, 10.637], [7.415, 8.677, 5.759], [5.956, 0.06, 11.678], [9.679, 2.914, 9.869], [3.081, 0.849, 9.097], [9.21, 0.554, 7.892], [8.287, 7.394, 8.134], [8.897, 5.661, 11.323], [6.299, 2.237, 5.501], [8.869, 8.301, 5.115], [2.236, 8.411, 10.53], [10.222, 1.77, 7.422], [9.794, 6.923, 11.859], [3.167, 2.846, 14.982], [5.903, 5.852, 10.751], [7.6, 8.695, 7.401], [9.232, 0.481, 9.539], [2.43, 9.941, 7.026], [5.19, 5.4, 16.314], [6.5, 5.287, 20.246], [7.224, 8.895, 16.991], [6.987, 8.267, 14.322], [6.315, 9.062, 23.874], [2.954, 9.47, 17.701], [9.768, 7.686, 19.813], [2.816, 9.065, 23.876], [1.951, 4.267, 17.185], [9.518, 8.534, 15.428], [8.128, 6.538, 19.669], [4.911, 2.68, 18.592], [4.561, 6.66, 21.872], [2.823, 1.02, 17.545], [2.575, 2.479, 19.786], [4.56, 2.662, 23.448], [9.813, 6.623, 23.833], [1.063, 9.384, 22.063], [2.813, 3.81, 23.885], [8.77, 5.167, 15.329], [6.311, 1.369, 23.819], [4.915, 10.092, 18.266], [2.814, 10.499, 22.342], [1.055, 1.414, 21.863], [6.315, 10.5, 22.346], [4.559, 1.409, 21.862], [9.325, 4.929, 20.107], [9.814, 0.004, 22.349], [9.815, 9.067, 23.88], [3.677, 8.714, 16.066], [4.564, 9.382, 22.057], [8.063, 1.413, 21.866], [4.565, 7.916, 23.452], [8.263, 3.163, 20.076], [5.699, 8.906, 15.679], [1.061, 2.662, 23.453], [0.947, 1.252, 19.381], [6.308, 3.81, 23.875], [3.28, 3.988, 18.676], [8.154, 7.012, 15.8], [2.029, 4.879, 15.131], [8.066, 7.916, 23.453], [10.013, 2.516, 19.877], [6.311, 5.25, 22.352], [2.812, 5.251, 22.358], [4.303, 1.16, 19.691], [8.574, 6.403, 17.692], [1.064, 7.918, 23.458], [9.811, 1.371, 23.823], [10.229, 10.339, 20.257], [6.607, 7.936, 19.654], [5.886, 0.271, 15.179], [9.813, 5.253, 22.359], [8.066, 6.662, 21.87], [0.889, 8.649, 19.963], [6.181, 0.468, 20.281], [0.269, 1.818, 17.449], [8.064, 4.136, 22.066], [8.067, 9.385, 22.06], [3.072, 5.261, 20.137], [2.814, 6.623, 23.829], [0.91, 9.646, 18.127], [2.809, 1.368, 23.814], [1.062, 4.137, 22.071], [6.316, 6.62, 23.823], [1.747, 1.802, 15.985], [2.782, 7.994, 19.104], [4.559, 4.133, 22.06], [8.061, 2.664, 23.452], [9.811, 3.813, 23.885], [6.848, 9.727, 18.83], [5.893, 4.045, 15.701], [1.059, 6.664, 21.875], [9.82, 4.329, 17.325], [6.124, 6.697, 16.191], [5.911, 2.522, 12.553], [4.683, 3.77, 13.776], [7.888, 3.429, 18.18], [9.224, 3.156, 13.895], [1.074, 6.549, 15.013], [3.943, 5.552, 15.294], [7.593, 10.393, 13.175], [8.044, 0.638, 18.119], [8.473, 1.492, 15.23], [0.708, 8.484, 13.999], [4.644, 6.761, 19.667], [9.568, 10.484, 16.631], [0.997, 0.147, 15.229], [0.547, 3.384, 15.101], [2.642, 10.442, 20.154], [4.651, 5.366, 17.853], [4.896, 5.709, 12.09], [6.549, 1.985, 16.695]]}, "structure_after_r2SCAN": {"cell_angstrom": [10.5, 10.5, 29.0], "elements": "Si O O Si O O Si O O O O O O O O O O O Si Si O Si O O O O Si Si O O Si O O Si Si O Si O Si Si O O O O Si Si O O O O O O O Si Si O O O Si Si Si O O Si O O O Si O O O Si O O O O Hf O O O O Hf O O O O Hf O O O O O O Hf O Hf O O Hf O O O O Hf Hf Hf Hf Hf O Hf Hf Hf Hf O Hf Hf Hf O Hf O O O O Hf O Hf O O O O O O O O O O Hf O O Hf O Hf O O La O O Gd O Gd O O La O O La Gd Gd O O O O O La", "tags": "00100110100011011001000010011011101100100111100001101101110010010111010111121121111211222212122221221222112121112122112211122111221212221122211211111111111111111111", "positions_angstrom": [[9.808, 4.388, 5.91], [6.827, 3.411, 7.704], [9.449, 9.305, 11.964], [0.954, 9.727, 6.358], [6.502, 7.398, 5.362], [5.002, 6.786, 9.762], [2.902, 4.446, 8.97], [2.878, 5.903, 8.266], [8.604, 7.929, 9.638], [0.759, 0.532, 5.372], [5.803, 4.938, 5.914], [9.678, 7.114, 7.366], [7.322, 6.283, 11.27], [5.856, 1.962, 9.81], [9.866, 4.404, 7.525], [3.085, 8.359, 9.106], [9.105, 1.494, 12.037], [4.779, 7.23, 7.199], [6.358, 0.833, 6.346], [9.874, 1.506, 10.636], [8.28, 4.0, 5.516], [10.03, 7.358, 5.803], [0.396, 3.266, 5.418], [7.738, 0.859, 7.245], [6.163, 4.454, 10.079], [0.888, 8.255, 5.677], [6.811, 3.658, 6.108], [9.71, 8.247, 10.806], [3.733, 1.731, 11.467], [4.859, 0.7, 7.062], [10.285, 4.122, 9.029], [0.671, 8.411, 10.108], [2.572, 7.256, 11.534], [3.263, 0.778, 7.496], [5.805, 3.34, 8.983], [3.109, 4.734, 10.536], [3.914, 7.117, 8.542], [10.159, 9.804, 7.38], [5.435, 1.475, 11.319], [6.037, 6.415, 6.557], [4.265, 3.652, 8.523], [2.269, 4.942, 12.857], [9.017, 4.399, 12.145], [1.41, 3.857, 8.905], [3.116, 5.743, 11.77], [0.844, 1.93, 6.223], [7.196, 6.24, 7.716], [6.655, 10.052, 5.365], [10.175, 5.834, 5.236], [1.03, 1.354, 10.795], [9.596, 5.41, 9.773], [2.39, 1.992, 6.786], [2.607, 9.853, 11.203], [2.57, 0.893, 10.638], [7.415, 8.677, 5.759], [5.845, -0.037, 11.518], [9.665, 2.904, 9.844], [3.084, 0.912, 9.098], [9.21, 0.554, 7.892], [8.287, 7.394, 8.134], [8.88, 5.653, 11.238], [6.299, 2.237, 5.501], [8.869, 8.301, 5.115], [2.231, 8.473, 10.472], [10.222, 1.77, 7.422], [9.813, 6.892, 11.776], [2.596, 2.544, 14.533], [5.839, 5.847, 10.802], [7.6, 8.695, 7.401], [9.238, 0.452, 9.519], [2.43, 9.941, 7.026], [4.749, 5.118, 15.938], [6.103, 4.898, 19.764], [6.789, 8.68, 16.512], [6.426, 8.019, 13.944], [5.802, 8.774, 23.382], [2.325, 9.21, 17.084], [9.256, 7.454, 19.418], [2.304, 8.777, 23.384], [1.592, 3.78, 16.792], [9.009, 8.348, 14.953], [7.644, 6.304, 19.218], [4.514, 2.339, 18.222], [4.048, 6.371, 21.38], [2.459, 0.741, 17.174], [2.15, 2.186, 19.394], [4.046, 2.374, 22.956], [9.3, 6.335, 23.341], [0.55, 9.096, 21.571], [2.3, 3.522, 23.394], [8.204, 5.015, 14.921], [5.798, 1.081, 23.327], [4.385, 9.597, 17.691], [2.3, 10.211, 21.851], [0.542, 1.126, 21.371], [5.802, 10.212, 21.854], [4.046, 1.121, 21.37], [8.848, 4.713, 19.608], [9.301, -0.284, 21.857], [9.302, 8.779, 23.389], [3.046, 8.449, 15.421], [4.051, 9.094, 21.565], [7.55, 1.125, 21.375], [4.052, 7.628, 22.961], [7.669, 3.016, 19.555], [5.123, 8.666, 15.274], [0.548, 2.374, 22.961], [0.385, 1.125, 19.141], [5.795, 3.522, 23.384], [2.903, 3.669, 18.303], [7.633, 6.848, 15.372], [1.546, 4.538, 14.774], [7.553, 7.628, 22.961], [9.422, 2.308, 19.589], [5.798, 4.962, 21.86], [2.299, 4.963, 21.866], [3.746, 0.78, 19.159], [8.116, 6.269, 17.254], [0.551, 7.63, 22.966], [9.298, 1.083, 23.332], [9.731, 10.079, 19.759], [6.099, 7.632, 19.216], [5.348, 0.008, 14.82], [9.3, 4.965, 21.867], [7.554, 6.374, 21.379], [0.406, 8.392, 19.474], [5.556, 0.037, 19.803], [-0.186, 1.537, 17.185], [7.551, 3.848, 21.574], [7.554, 9.096, 21.568], [2.555, 4.996, 19.676], [2.3, 6.335, 23.337], [0.356, 9.215, 17.611], [2.296, 1.08, 23.322], [0.549, 3.849, 21.579], [5.803, 6.332, 23.332], [1.258, 1.591, 15.722], [2.244, 7.74, 18.545], [4.046, 3.845, 21.569], [7.548, 2.376, 22.961], [9.298, 3.525, 23.393], [6.295, 9.396, 18.355], [5.458, 3.781, 15.29], [0.546, 6.376, 21.383], [9.407, 4.26, 16.896], [5.612, 6.469, 15.835], [6.022, 2.419, 12.532], [4.191, 3.421, 13.398], [7.503, 3.225, 17.63], [8.529, 3.003, 13.623], [0.548, 6.153, 15.092], [3.455, 5.201, 14.989], [7.424, 10.034, 13.061], [7.444, 0.416, 17.798], [8.015, 1.117, 14.944], [0.528, 8.165, 13.99], [4.069, 6.587, 19.166], [9.056, 10.196, 16.396], [0.722, -0.203, 15.116], [-0.014, 3.127, 14.826], [2.072, 10.128, 19.693], [4.235, 5.052, 17.482], [4.766, 5.673, 12.1], [6.081, 1.712, 16.305]]}, "run_times": ["melt and quench of 2 cells with the learned potential PET-MAD, 64 runs (164 atoms): 2,233 to 5,214 s each on 4 vCPUs (AMD EPYC, Intel Xeon).", "r²SCAN relaxation in VASP, 128 runs (164 atoms): 1,324 to 6,794 s each on 16 vCPUs (AMD EPYC, Intel Xeon).", "HSE06 single point in VASP, 4 runs (164 atoms): 1,535 to 2,508 s each on 16 vCPUs (AMD EPYC)."]}